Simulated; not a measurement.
{"formula": "Cs2CdGe3S8", "space_group": "P2_12_12_1", "property": "relaxed structure and ground state", "method": {"name": "r²SCAN", "program": "VASP 6.6.1", "in_general": "The crystal is relaxed with density functional theory in VASP, a plane-wave PAW code, using r²SCAN, a meta-GGA functional, with spin. DFT starts from a learned potential's guess (PET-MAD or PET-OMat) where that lies near the starting structure, and from the starting structure too where the guess goes far. A few collinear magnetic orders are tried wherever a moment survives, and the relaxation keeps the starting symmetry unless such an order lowers it. All this is at 0 K, for perfectly ordered crystals, without zero-point energy, spin–orbit coupling, a Hubbard U or long-range dispersion forces. VASP gives the energies, forces and stresses, and our own optimiser moves the atoms and the cell, with the stress corrected for the finite cutoff."}, "structure": {"cell": {"a": 7.496, "b": 12.982, "c": 17.227}, "sites": [["Cs", "4a", 0.2267, 0.2023, 0.3498], ["Cs", "4a", 0.2472, 0.1331, 0.9446], ["Cd", "4a", 0.0277, 0.9962, 0.6514], ["Ge", "4a", 0.0294, 0.5316, 0.3458], ["Ge", "4a", 0.2291, 0.5486, 0.6781], ["Ge", "4a", 0.2401, 0.5494, 0.0184], ["S", "4a", 0.0025, 0.1159, 0.7674], ["S", "4a", 0.0112, 0.4259, 0.2397], ["S", "4a", 0.0077, 0.1075, 0.5291], ["S", "4a", 0.0133, 0.4196, 0.4486], ["S", "4a", 0.2107, 0.1266, 0.1514], ["S", "4a", 0.2082, 0.3831, 0.6368], ["S", "4a", 0.2341, 0.383, 0.0579], ["S", "4a", 0.2347, 0.3724, 0.8448]], "relaxed_in": "r²SCAN", "starting_structure": "a measured one from the Crystallography Open Database", "before_relaxation": {"space_group": "P2_12_12_1", "cell": {"a": 7.419, "b": 12.51, "c": 17.084}, "sites": [["Cs", "4a", 0.231, 0.1928, 0.3487], ["Cs", "4a", 0.2479, 0.1322, 0.9452], ["Cd", "4a", 0.0298, 0.9992, 0.6518], ["Ge", "4a", 0.029, 0.5297, 0.3461], ["Ge", "4a", 0.2315, 0.5481, 0.6774], ["Ge", "4a", 0.239, 0.5552, 0.0172], ["S", "4a", 0.0041, 0.1182, 0.7701], ["S", "4a", 0.009, 0.4218, 0.2393], ["S", "4a", 0.0097, 0.1158, 0.5307], ["S", "4a", 0.0124, 0.4124, 0.448], ["S", "4a", 0.2104, 0.1294, 0.15], ["S", "4a", 0.2138, 0.3768, 0.6371], ["S", "4a", 0.2323, 0.3833, 0.056], ["S", "4a", 0.2336, 0.3716, 0.8437]]}}, "values": {"volume_Å3_per_atom": 29.93, "density_g_per_cm3": 3.38, "formation_energy_eV_per_atom": -0.834, "cohesive_energy_eV_per_atom": 3.51, "band_gap_eV": 2.77, "least_direct_gap_eV": 2.77, "magnetic_order": "none"}, "measured": ["Measured at an unlisted temperature: a = 7.419 Å, b = 12.510 Å and c = 17.084 Å (Morris et al., Chemistry of Materials, 2013; COD 4001809). The relaxed volume is 5.7% larger. In the measured cell, the relaxed fractional coordinates put every atom within 0.13 Å of its measured place."], "notes_on_the_results": {"notes": ["Relaxed Cs₂CdGe₃S₈: space group P2_12_12_1, 56 atoms in the primitive cell, 29.93 Å³ per atom, 3.38 g/cm³", "Neighbours: Cs1 has 10 S at 3.56 to 4.38 Å and 5 Ge at 4.35 to 4.62 Å [1 more S at 4.82 Å]. Cs2 has 9 S at 3.55 to 3.90 Å. Cd has 4 S (1 at 2.53, 2 at 2.54 and 1 at 2.56 Å) [CdS₄ tetrahedron, angles 102 to 116°]. Ge1, Ge2 and Ge3 have 4 S at 2.16 to 2.29 Å [GeS₄ tetrahedron, angles 95 to 118°]. S1 and S5 have 1 Ge at 2.16 to 2.18 Å, 1 Cd at 2.53 to 2.54 Å (Ge–S–Cd 99 to 106°) and 2 Cs at 3.56 to 3.73 Å. S2 and S4 have 2 Ge at 2.24 to 2.29 Å (104 to 105° apart) and 3 Cs (2 at 3.66 to 3.86 and 1 at 4.29 to 4.38 Å). S3 has 1 Ge at 2.16 Å, 1 Cd at 2.56 Å (Ge–S–Cd 99°) and 3 Cs (1 at 3.71, 1 at 3.86 and 1 at 3.90 Å). S6 has 2 Ge at 2.25 and 2.27 Å (84° apart) and 2 Cs at 3.78 and 4.05 Å. S7 has 2 Ge at 2.27 Å (84° apart) and 3 Cs (1 at 3.66, 1 at 3.79 and 1 at 3.85 Å). S8 has 1 Ge at 2.16 Å, 1 Cd at 2.54 Å (Ge–S–Cd 106°) and 1 Cs at 3.55 Å. The shortest Ge–Ge distance is 3.04 Å and Cd–Ge 3.58 Å.", "Formation energy: −0.834 eV per atom, from bcc Cs (space group Im-3m), hcp Cd (space group P6_3/mmc), Ge (space group Fd-3m) and orthorhombic S₈ (space group Fddd).", "Magnetism: no moments survive from a start with parallel spins.", "Band gap (r²SCAN): 2.77 eV, direct, at a point near k = (0, 0.17, 0). Here k is in the reciprocal axes of the conventional cell."]}, "run_times": {"this_calculation": ["The learned potential PET-MAD, first guess at the structure, which DFT may not use (56 atoms): 31 s on 4 vCPUs (Intel Xeon).", "VASP, r²SCAN single point, 2 runs (56 atoms): 19 min (4 k-points, spin-polarised, light settings) and 49 min (16 k-points) on 16 vCPUs.", "The learned potential PET-OMat, finite-difference Hessian to precondition DFT's relaxation (56 atoms): 20 s on 4 vCPUs (AMD EPYC).", "VASP, r²SCAN relaxation (56 atoms, 4 k-points, 5 steps): 69 min on 16 vCPUs (AMD EPYC).", "VASP, r²SCAN single point with band energies (56 atoms, 8 k-points, bands at 40 k-points): 1.7 h on 16 vCPUs (AMD EPYC).", "Together these used 64 vCPU-hours."]}}